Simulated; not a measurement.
{"formula": "Cu3Au", "space_group": "Pm-3m", "property": "sound speeds, the Debye temperature, and rough estimates of the thermal conductivity", "method": {"name": "Christoffel's equation for sound, starting from the crystal as relaxed in LDA", "program": "dft", "run_in": "LDA", "by_quantity": ["Debye temperature, longitudinal speed of sound, transverse speed of sound: LDA, from the elastic constants"], "in_general": "The elastic constants, from strained cells in the ground state's own method, give the speeds and the Debye temperature. Cahill's model gives the conductivity of a glass, and Slack's formula a rough one for the crystal, with no scattering calculated and the anharmonicity guessed from Poisson's ratio. In our test on 51 measured crystals, with r²SCAN's elastic constants, Slack's was typically off by a factor of 2.6, either way. The ground state's own program gives the stresses. Our own scripts fit the elastic constants to them, and apply the published formulas."}, "structure": {"cell": {"a": 3.671}, "sites": [["Cu", "3c", 0, 0.5, 0.5], ["Au", "1a", 0, 0, 0]], "relaxed_in": "LDA", "starting_structure": "a measured one from the Crystallography Open Database"}, "values": {"longitudinal_sound_speed_of_a_polycrystal_in_km/s": 4.58, "shear_sound_speed_of_a_polycrystal_in_km/s": 2.17, "Debye_mean_of_the_sound_speeds_in_km/s": 2.41, "highest_sound_speed_in_any_direction_in_km/s": 4.86, "lowest_sound_speed_in_any_direction_in_km/s": 1.66, "acoustic_impedance_of_a_polycrystal_in_MRayl": 59.6, "Debye_temperature_from_the_elastic_constants_in_K": 310, "least_lattice_thermal_conductivity_at_300_K_by_Cahill's_model_in_W/(m_K)": 0.84, "lattice_thermal_conductivity_at_300_K_by_Slack's_formula_in_W/(m_K)": null}, "notes_on_the_results": {"notes": ["Sound, from the elastic constants by the DFT code's LDA: in a polycrystal 4.58 km/s lengthwise and 2.17 in shear, from a bulk modulus of 191 GPa, a shear modulus of 61.0 GPa and a density of 13.01 g/cm³. Its acoustic impedance is 59.6 MRayl.", "The three waves' speeds in km/s are 4.29, 2.59 and 2.59 along a. Over all directions they range from 1.66 to 4.86.", "Debye temperature: 310 K, from a mean speed of 2.41 km/s, which is over the single crystal's directions and weights the slowest waves most.", "Cahill's model gives 0.84 W/(m K) at 300 K for the conductivity that its lattice would have as a glass, which is roughly the least that it could have.", "In LDA it is a metal, whose electrons carry and scatter heat, so Slack's estimate is left out."]}, "run_times": {"this_calculation": ["LDA relaxation in a fixed cell for the elastic constants, 2 runs (4 atoms, 20×20×20 k-mesh, 1 step): 8 to 16 s each on 16 vCPUs."]}}